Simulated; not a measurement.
{"formula": "ZnAl2O4", "space_group": "Fd-3m", "property": "the elastic constants, and the bulk, shear and Young's moduli, in a hybrid", "method": {"name": "small strains in a hybrid, starting from the crystal as relaxed in r²SCAN0", "program": "dft", "run_in": "r²SCAN0", "as_run": ["The DFT code strained the relaxed crystal in r²SCAN0. Its stresses are corrected for a coarse k-mesh by runs of r²SCAN."], "in_general": "The crystal is strained slightly along each independent direction, in the hybrid that relaxed it and its own magnetic order. Each cell's atoms are relaxed on a coarse k-mesh, and r²SCAN's change of stress on a fine one corrects for that, except in a magnetic or correlated insulator, or where a strain nearly closes r²SCAN's gap. The moduli are Hill's means at 0 K. The DFT code relaxes the crystal and each strained cell's atoms, and gives the stresses. Our own scripts combine them and fit the constants."}, "notes": ["The DFT code strained the relaxed crystal in r²SCAN0. Its stresses are corrected for a coarse k-mesh by runs of r²SCAN."], "values": {"bulk_modulus_in_GPa": 227, "shear_modulus_in_GPa": 116, "Young's_modulus_in_GPa": 298}, "structure": {"origin_choice": 2, "cell": {"a": 8.029}, "sites": [["Zn", "8a", 0.125, 0.125, 0.125], ["Al", "16d", 0.5, 0.5, 0.5], ["O", "32e", 0.2642, 0.2642, 0.2642]], "relaxed_in": "r²SCAN0", "starting_structure": "a measured one from the Crystallography Open Database"}, "notes_on_the_results": {"notes": ["Elastic constants in GPa (atoms relaxed under strains of about 1%): C₁₁ = 324, C₁₂ = 178, C₄₄ = 158.", "A polycrystal, by Hill's mean: bulk modulus 227 GPa, shear modulus 116 GPa, Young's modulus 298 GPa, Poisson's ratio 0.28.", "Held at the hybrid's lattice and not its own, and with its atoms relaxed, r²SCAN gives a bulk modulus of 230 GPa and a shear modulus of 111 GPa."]}, "run_times": {"this_calculation": ["r²SCAN relaxation in a fixed cell for the elastic constants, 3 runs (14 atoms, 5×5×5 k-mesh): from 10 s (3 steps) to 31 s (6 steps) on 4 vCPUs (AMD EPYC), summing to 71 s.", "r²SCAN0 relaxation in a fixed cell for the elastic constants, 2 runs (14 atoms, 3×3×3 k-mesh, 3 steps): 21 to 23 s each on 16 vCPUs (AMD EPYC).", "r²SCAN single point for the elastic constants, 4 runs (14 atoms): from 3 s (3×3×3 k-mesh) to 5 s (5×5×5 k-mesh) on 4 vCPUs (AMD EPYC), summing to 16 s.", "Together these used 18 vCPU-minutes."]}}